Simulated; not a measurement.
{"formula": "Ba4Sb2SiS11", "space_group": "Cmc2_1", "property": "electric field gradients and quadrupole couplings", "method": {"name": "r²SCAN+rVV10", "program": "dft", "known_error": "In our tests on 74 crystals, 83 quadrupole couplings of various elements lay typically 10% from the measured ones, and within 25% four times in five, though small ones can be far off."}, "notes": ["The gradients are for atoms at rest. Vzz is the tensor's principal value of largest size. A coupling is the size of eQVzz/h, for the isotope's tabulated quadrupole moment Q (Stone, IAEA, INDC(NDS)-0833, 2021). A site's number counts its element's sites in the structure's order.", "Spin–orbit coupling is left out, which can move the gradients at and beside Sb. In our tests it moved some heavy elements' by next to nothing, and Bi's in Bi₂Se₃ by over half.", "The remaining notes are on the crystal's structure and ground state.", "The gap in r²SCAN+rVV10 is typically 20 to 30% too narrow, by our tests."], "values": {"sites": {"Ba1": {"Vzz_1e21_V_per_m2": 5.7, "asymmetry": 0.74, "isotope": "137Ba", "quadrupole_coupling_size_MHz": 32.6, "highest_NQR_line_MHz": 17.7}, "Ba2": {"Vzz_1e21_V_per_m2": -2.52, "asymmetry": 0.69, "isotope": "137Ba", "quadrupole_coupling_size_MHz": 14.4, "highest_NQR_line_MHz": 7.74}, "Sb1": {"Vzz_1e21_V_per_m2": -22.1, "asymmetry": 0.07, "Vzz_axis": "at 63° to its shortest bond (to S)", "isotope": "121Sb", "quadrupole_coupling_size_MHz": 290, "highest_NQR_line_MHz": 86.9}, "Sb2": {"Vzz_1e21_V_per_m2": -28.7, "asymmetry": 0.12, "Vzz_axis": "at 18° to its shortest bond (to S)", "isotope": "121Sb", "quadrupole_coupling_size_MHz": 377, "highest_NQR_line_MHz": 113}, "Si": {"Vzz_1e21_V_per_m2": -0.91, "asymmetry": 0.54}, "S1": {"Vzz_1e21_V_per_m2": 25.3, "asymmetry": 0.17, "isotope": "33S", "quadrupole_coupling_size_MHz": 42.5, "highest_NQR_line_MHz": 21.3}, "S2": {"Vzz_1e21_V_per_m2": -27.7, "asymmetry": 0.49, "isotope": "33S", "quadrupole_coupling_size_MHz": 46.5, "highest_NQR_line_MHz": 24.2}, "S3": {"Vzz_1e21_V_per_m2": 26.7, "asymmetry": 0.14, "isotope": "33S", "quadrupole_coupling_size_MHz": 44.9, "highest_NQR_line_MHz": 22.5}, "S4": {"Vzz_1e21_V_per_m2": 12.8, "asymmetry": 0.04, "isotope": "33S", "quadrupole_coupling_size_MHz": 21.5, "highest_NQR_line_MHz": 10.7}, "S5": {"Vzz_1e21_V_per_m2": 13.8, "asymmetry": 0.09, "isotope": "33S", "quadrupole_coupling_size_MHz": 23.2, "highest_NQR_line_MHz": 11.6}, "S6": {"Vzz_1e21_V_per_m2": 9.01, "asymmetry": 0.15, "isotope": "33S", "quadrupole_coupling_size_MHz": 15.1, "highest_NQR_line_MHz": 7.59}, "S7": {"Vzz_1e21_V_per_m2": 9.28, "asymmetry": 0.29, "isotope": "33S", "quadrupole_coupling_size_MHz": 15.6, "highest_NQR_line_MHz": 7.9}, "S8": {"Vzz_1e21_V_per_m2": -9.8, "asymmetry": 0.48, "isotope": "33S", "quadrupole_coupling_size_MHz": 16.4, "highest_NQR_line_MHz": 8.53}, "S9": {"Vzz_1e21_V_per_m2": 12.7, "asymmetry": 0.34, "isotope": "33S", "quadrupole_coupling_size_MHz": 21.3, "highest_NQR_line_MHz": 10.8}}}, "structure": {"cell": {"a": 9.096, "b": 24.619, "c": 8.381}, "sites": [["Ba", "8b", 0.2462, 0.0391, 0], ["Ba", "8b", 0.2479, 0.2906, 0.2609], ["Sb", "4a", 0, 0.1481, 0.3294], ["Sb", "4a", 0, 0.3565, 0.8244], ["Si", "4a", 0, 0.4207, 0.1677], ["S", "4a", 0, 0.024, 0.2773], ["S", "4a", 0, 0.0522, 0.6583], ["S", "4a", 0, 0.112, 0.8347], ["S", "4a", 0, 0.2325, 0.4834], ["S", "4a", 0, 0.271, 0.9639], ["S", "4a", 0, 0.3761, 0.3814], ["S", "4a", 0, 0.4966, 0.7394], ["S", "8b", 0.1853, 0.4014, 0.0228], ["S", "8b", 0.213, 0.1641, 0.155]], "relaxed_in": "r²SCAN+rVV10", "starting_structure": "a guess, made by putting other elements into another crystal's structure, and relaxing or resizing it with learned potentials"}, "ground_state": {"method": "r²SCAN+rVV10", "program": "dft", "energy_above_hull_meV_per_atom": 0, "magnetic_order": "none"}, "notes_on_the_results": {"notes": ["By Löwdin's projections, Sb1's p orbital along the axis of Vzz holds 1.01 electrons, and the two across it 0.75 each on average; Sb2's p orbital along the axis of Vzz holds 0.91 electrons, and the two across it 0.73 each on average. These counts move charge from anions to cations, so they compare only between sites with like neighbours, and to about 0.03 electron. In our tests such counts followed large changes of a gradient, but not always those of about 10%."]}, "run_times": {"this_property": ["r²SCAN+rVV10 single point with electric field gradients (36 atoms, 48 k-points): 52 s on 16 vCPUs (AMD EPYC).", "r²SCAN+rVV10 single point (36 atoms, 48 k-points): 46 s on 16 vCPUs (AMD EPYC).", "Together these used 26 vCPU-minutes."]}}